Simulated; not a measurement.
{"formula": "Mg3IrZn8", "space_group": "R3m", "property": "Mössbauer parameters", "of": {"nucleus": "193Ir"}, "method": {"name": "r²SCAN", "program": "dft", "known_error": "These runs use's own PAW data, which differ from the ground state's."}, "notes": ["Spin–orbit coupling is left out, which can move the gradients at and beside Ir. In our tests it moved some heavy elements' by next to nothing, and Bi's in Bi₂Se₃ by over half."], "structure": {"cell": {"a": 5.017, "c": 24.67}, "sites": [["Mg", "3a", 0, 0, 0], ["Mg", "3a", 0, 0, 0.1295], ["Mg", "3a", 0, 0, 0.513], ["Ir", "3a", 0, 0, 0.63], ["Zn", "3a", 0, 0, 0.3169], ["Zn", "3a", 0, 0, 0.8165], ["Zn", "9b", 0.1664, 0.8336, 0.9027], ["Zn", "9b", 0.1689, 0.8311, 0.3978]], "relaxed_in": "r²SCAN", "starting_structure": "a calculated one from the Alexandria database"}, "values": {"sites": {"Ir": {"isomer_shift_mm_per_s": -1.6, "quadrupole_splitting_mm_per_s": -0.11, "Vzz_1e21_V_per_m2": -0.71, "asymmetry": 0, "Vzz_axis": "along c (towards a neighbouring Mg)"}}}, "ground_state": {"method": "r²SCAN", "program": "dft", "energy_above_hull_meV_per_atom": 58, "magnetic_order": "none"}, "notes_on_the_results": {"notes": ["The parameters are for atoms at rest. Velocities are for the γ ray of 73 keV. The splitting has the sign of eQVzz, for the ground level's tabulated quadrupole moment Q of +751 mb (Stone, IAEA, INDC(NDS)-0833, 2021).", "At Ir, a coarser mesh of k-points changes the quadrupole splitting by 0.01 mm/s.", "By Löwdin's projections in the DFT code, Ir's d orbitals hold 8.61 electrons, and dxy + dx²−y² − (dxz + dyz)/2 − dz² is −0.02, with z along the axis of Vzz. These counts move charge from anions to cations, so they compare only between sites with like neighbours, and to about 0.03 electron. A positive imbalance makes Vzz more positive, but uneven p orbitals, which aren't counted, often outweigh it.", "The isomer shift is against Ir metal, from the density at the nucleus by a straight line that is fitted to the measured shifts of 7 sites. So few sites make the known error itself unsure, and five of them are complex ions, which we calculated in salts of our own choice."]}, "run_times": {"this_property": ["r²SCAN single point with electric field gradients (12 atoms, 1,323 k-points): 68 s on 4 vCPUs (Intel Xeon).", "r²SCAN single point with electric field gradients on a coarser k-mesh as a check (12 atoms, 500 k-points): 42 s on 4 vCPUs (Intel Xeon).", "r²SCAN single point (12 atoms, 500 k-points): 43 s on 4 vCPUs (Intel Xeon).", "Together these used 10 vCPU-minutes."]}}